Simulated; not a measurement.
{"formula": "Rb3Y2ScO6", "space_group": "C2/m", "property": "relaxed structure and formation energy", "method": {"name": "r²SCAN", "program": "dft", "known_error": "On oxides and halides in our tests, it missed measured formation enthalpies by 0.07 eV per atom and volumes by 1% on average. Its competing phases and elements may have used any of our builds. Put on one zero, their energies agreed within 0.13 meV per atom in nine of ten, but about one magnetic run in fifty ended in another state."}, "notes": ["A learned potential took the relaxation's first steps, and DFT finished it. No distortion of lower symmetry was looked for, except any that an order of spins or orbitals brings, so the crystal may be unstable against one.", "The hull is built from a list of measured and predicted phases of these elements, in the same method. Most of those were relaxed by a learned potential and then loosely by DFT, which in a few left the potential's cell as it was.", "In our tests the cohesive energies of 22 transition metals missed by 0.4 eV per atom on average, and a compound carries its elements' errors in proportion.", "A label such as Rb1 counts that element's sites, in the structure's order.", "Our list of phases has no other structure of this formula, so none was compared.", "The gap in r²SCAN is typically 20 to 30% too narrow, by our tests."], "values": {"formation_energy_eV_per_atom": -2.936, "energy_above_hull_meV_per_atom": 13, "cohesive_energy_eV_per_atom": 5.57, "band_gap_eV": 4.02, "gap_is_direct": false, "least_direct_gap_eV": 4.1, "density_g_per_cm3": 4.9, "volume_Å3_per_atom": 16.25, "magnetic_order": "none", "dimensions_of_bonding": 3, "is_polar": false, "nearest_neighbours_Å": {"Sc–O": 2.19, "Y–O": 2.3, "Rb–O": 2.85}, "neighbours": {"Rb1": "6 O (4 at 2.86 and 2 at 2.95 Å)", "Rb2": "6 O (2 at 2.85, 2 at 2.86 and 2 at 2.96 Å)", "Y": "6 O at 2.30 Å [YO₆ octahedron, angles 79 to 98°]", "Sc": "6 O at 2.19 Å [ScO₆ octahedron, angles 84 to 96°]", "O1": "1 Sc at 2.19 Å, 2 Y at 2.30 Å and 3 Rb (2 at 2.85 and 1 at 2.95 Å)", "O2": "1 Sc at 2.19 Å, 2 Y at 2.30 Å and 3 Rb (2 at 2.86 and 1 at 2.96 Å)"}, "shortest_distances_of_other_pairs_Å": {"Rb–Rb": 3.38, "Y–Sc": 3.4, "Y–Y": 3.4, "Rb–Sc": 3.78, "Rb–Y": 3.79}, "lowest_mixture_of_other_formulas": [{"formula": "RbYO2", "space_group": "P6_3/mmc", "share_of_atoms": 0.667, "formation_energy_eV_per_atom": -2.957, "structure_is_by_analogy": true}, {"formula": "RbScO2", "space_group": "P6_3/mmc", "share_of_atoms": 0.333, "formation_energy_eV_per_atom": -2.935, "structure_is_from": "the Materials Project"}], "energy_above_that_mixture_meV_per_atom": 13}, "structure": {"cell": {"a": 5.896, "b": 10.212, "c": 6.768, "beta": 106.86}, "sites": [["Rb", "2a", 0, 0, 0], ["Rb", "4g", 0, 0.3346, 0], ["Y", "4h", 0, 0.1667, 0.5], ["Sc", "2d", 0, 0.5, 0.5], ["O", "4i", 0.2387, 0, 0.6731], ["O", "8j", 0.217, 0.3406, 0.6729]], "relaxed_in": "r²SCAN", "before_relaxation": {"source": "a calculated one from the Alexandria database", "space_group": "C2/m", "cell": {"a": 5.96, "b": 10.322, "c": 6.827, "beta": 106.9}, "sites": [["Rb", "2a", 0, 0, 0], ["Rb", "4g", 0, 0.3347, 0], ["Y", "4h", 0, 0.1667, 0.5], ["Sc", "2d", 0, 0.5, 0.5], ["O", "4i", 0.2387, 0, 0.6732], ["O", "8j", 0.2171, 0.3406, 0.6729]]}}, "notes_on_the_results": {"notes": ["Through its 6 O, Y shares edges with 3 Y and 3 Sc. Through its 6 O, Sc shares edges with 6 Y. That count leaves out Rb.", "The formation energy is relative to bcc Rb, hcp Y (ferromagnetic in r²SCAN, unlike the real metal; the moments lower that metal by about 40 meV per Y atom), hcp Sc (ferromagnetic in r²SCAN, unlike the real metal; the moments lower that metal by about 40 meV per Sc atom) and O₂ molecules.", "No moments survive from a start with parallel spins.", "The band gap is indirect, from a point near k = (0.53, 0, −0.5) to the zone-boundary point k = (0, 1, 0). The least direct gap lies at a point near k = (0.5, 0.41, −0.5). Here k is in the reciprocal axes of the conventional cell."]}, "run_times": {"relaxation_and_ground_state": ["The learned potential PET-MAD, first guess at the structure, which DFT may not use (12 atoms): 11 s on 4 vCPUs (Intel Xeon).", "r²SCAN single point, 2 runs (12 atoms): 16 s (48 k-points, spin-polarised) and 28 s (192 k-points) on 4 vCPUs (Intel Xeon).", "r²SCAN relaxation (12 atoms, 48 k-points, 5 steps): 19 s on 4 vCPUs (Intel Xeon).", "r²SCAN single point with band energies, 2 runs (12 atoms, 48 k-points): 7 s (bands at 106 k-points) and 12 s (bands at 118 k-points) on 16 vCPUs (Intel Xeon).", "r²SCAN single point with band energies (12 atoms, 48 k-points, bands at 51 k-points): 23 s on 4 vCPUs (Intel Xeon).", "Together these used 12 vCPU-minutes."]}}